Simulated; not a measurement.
{"formula": "BaH2", "space_group": "Pnma", "property": "relaxed structure and ground state", "method": {"name": "B3LYP", "program": "dft", "in_general": "The crystal is relaxed with density functional theory in a plane-wave PAW code, using B3LYP, a hybrid functional that was fitted to molecules, with a fifth of exact exchange, with spin. DFT starts from a learned potential's guess (PET-MAD or PET-OMat) where that lies near the starting structure, and from the starting structure too where the guess goes far. A few collinear magnetic orders are tried wherever a moment survives, and the relaxation keeps the starting symmetry unless such an order lowers it. All this is at 0 K, for perfectly ordered crystals, without zero-point energy, spin–orbit coupling, a Hubbard U or long-range dispersion forces. Here r²SCAN relaxes each crystal first and searches its magnetic orders. B3LYP then relaxes it again on a coarser k-mesh, and its energy is corrected to the usual mesh by the change that r²SCAN shows between the two. In HSE06, where we tested it, that leaves an error of about 2 meV per atom in an insulator, and up to 20 in a metal. Where both functionals give a crystal no moments and a gap of over 0.15 eV, and r²SCAN shows that the coarser mesh displaces its structure, that is corrected in the same way."}, "structure": {"cell": {"a": 6.936, "b": 4.172, "c": 7.952}, "sites": [["Ba", "4c", 0.2391, 0.25, 0.1139], ["H", "4c", 0.3582, 0.25, 0.4289], ["H", "4c", 0.4702, 0.25, 0.8265]], "relaxed_in": "B3LYP", "starting_structure": "a measured one from the Crystallography Open Database", "before_relaxation": {"space_group": "Pnma", "cell": {"a": 6.792, "b": 4.168, "c": 7.858}, "sites": [["Ba", "4c", 0.2397, 0.25, 0.1114], ["H", "4c", 0.354, 0.25, 0.4135], ["H", "4c", 0.457, 0.25, 0.826]]}}, "values": {"volume_Å3_per_atom": 19.17, "density_g_per_cm3": 4.02, "formation_energy_eV_per_atom": -0.646, "band_gap_eV": 4.56, "least_direct_gap_eV": 5.07, "magnetic_order": "none"}, "measured": ["Measured at an unlisted temperature: a = 6.792 Å, b = 4.168 Å and c = 7.858 Å (Zeitschrift für Kristallographie 209, 458, 1994; COD 8103886). The relaxed volume is 3.4% larger. In the measured cell, the relaxed fractional coordinates put every atom but H within 0.02 Å of its measured place, and every H within 0.13 Å. A measured place of H is often rough, above all where it was found with X-rays, which hardly see H and put it too near the atom that it is bonded to."], "notes_on_the_results": {"notes": ["Relaxed BaH₂: space group Pnma, 12 atoms in the primitive cell, 19.17 Å³ per atom, 4.02 g/cm³", "Neighbours: Ba has 9 H at 2.64 to 3.05 Å. H1 has 4 Ba (3 at 2.64 and 1 at 2.66 Å). H2 has 5 Ba (1 at 2.79, 2 at 2.94 and 2 at 3.05 Å).", "Formation energy: −0.646 eV per atom, from bcc Ba (space group Im-3m) and H₂ molecules.", "Magnetism: no moments.", "r²SCAN had relaxed the crystal to 18.51 Å³ per atom.", "Band gap (B3LYP): 4.56 eV, indirect, from a point near k = (0.25, 0, 0) to a point near k = (0.41, 0.35, 0.04). The least direct gap is 5.07 eV, at a point near k = (0.39, 0.34, 0.03). On this structure r²SCAN's gap is 3.40 eV, and its least direct gap is 3.87 eV. Here k is in the reciprocal axes of the conventional cell."]}, "run_times": {"this_calculation": ["r²SCAN single point, 4 runs (12 atoms): from 6 s (16 k-points) to 12 s (168 k-points) on 4 vCPUs, summing to 33 s.", "r²SCAN relaxation (12 atoms, 54 k-points, 4 steps): 9 s on 4 vCPUs (AMD EPYC).", "B3LYP relaxation (12 atoms, 16 k-points, 4 steps): 8 s on 16 vCPUs (AMD EPYC).", "r²SCAN single point with band energies, 3 runs (12 atoms, 54 k-points): from 10 s (bands at 30 k-points) to 17 s (bands at 69 k-points) on 4 vCPUs (Intel Xeon), summing to 38 s.", "B3LYP single point with band energies (12 atoms, 45 k-points, bands at 7 k-points): 11 s on 16 vCPUs (AMD EPYC).", "Together these used 10 vCPU-minutes."]}}